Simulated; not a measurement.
{"formula": "CuPtF6", "space_group": "P-1", "property": "lattice thermal conductivity", "of": {"temperature_K": 300}, "method": {"name": "the phonons' Boltzmann equation with three-phonon, four-phonon and isotope scattering but none by spins, and wave-like tunnelling between branches, on forces from r²SCAN", "program": "The DFT code, phono3py 4.13 and FourPhonon 1.3, with our own scripts for the force constants", "known_error": "In our test of r²SCAN near 300 K on 44 crystals that are bonded in three dimensions, it lay typically 13% above single crystals' measured values and 50% above polycrystals', and one in ten was off by a factor of 2. None of those was a metal or a magnet, or held hydrogen."}, "notes": ["The conductivity is a mean over directions, for the perfect lattice as it is at 0 K, whether or not that survives to this temperature.", "The force constants were fitted to the forces in 142 randomly displaced supercells, with Born charges found by perturbation theory with PBEsol+U, on the crystal as relaxed in that, with a U of 7 eV on Cu.", "The forces are those of the ferromagnetic state that was calculated, at 0 K. Heat that the spins carry is left out, and so is their scattering of phonons. That scattering would lower the lattice's part, above all where the spins are disordered. In our test at 300 K, MnF₂, MnO and MnTe, and NiO and Fe₂O₃ with a U, came out at 0.7 to 1.4 times their measured conductivities, but Cr₂O₃ at 3.4 times.", "The strongest bonds set the cubic forces' share, which says little of a loosely held atom.", "The carriers' medians are weighted by the heat that each mode carries, and that of the free path needn't be the product of the other two. These medians follow whichever modes still carry the heat, so more scattering can raise them.", "Branches are counted from the lowest at each wavevector.", "The phonons' mesh has 405 wavevectors, and a listed mode's share of the heat is that of all its equivalent wavevectors together. The modes nearest Γ also stand for the longer waves that the mesh misses, so their shares, and those of the lowest frequencies, depend on the mesh.", "Tunnelling between branches is in the conductivity, and is left out of the shares of the heat and of the medians.", "The grains' walls are taken to scatter every phonon. The values by axis within one grain have the bulk crystal's tunnelling.", "An element's sites are numbered in the order in which the structure lists them.", "The heat capacity and the diffusivity too are the vibrations' alone.", "Wavevectors q are in the reciprocal axes of the conventional cell.", "The values leave out spin–orbit coupling.", "The remaining notes are on the crystal's structure and ground state.", "r²SCAN can choose the wrong magnetic order, or give one to a crystal that really has none."], "caution": "The crystal's structure or ground state is in some doubt; see the notes after the results.", "values": {"conductivity_W_per_m_K": 3.1, "conductivity_by_axis_W_per_m_K": {"a": 3.1, "b": 3.0, "c": 3.2}, "principal_conductivities_W_per_m_K": [2.9, 3.0, 3.4], "isotopically_pure_conductivity_W_per_m_K": 3.1, "conductivity_in_100_nm_grains_W_per_m_K": 2.6, "conductivity_by_axis_within_one_100_nm_grain_W_per_m_K": {"a": 2.6, "b": 2.5, "c": 2.6}, "frequency_below_which_heat_is_carried_in_100_nm_grains_cm-1": {"50%": 58, "90%": 168}, "percent_of_heat_by_the_lowest_three_branches_in_100_nm_grains": 62, "lattice_thermal_diffusivity_mm2_per_s": 1.1, "isochoric_heat_capacity_MJ_per_m3_K": 2.81, "heat_carriers": {"median_free_path_nm": 14, "median_speed_km_per_s": 1.9, "median_lifetime_ps": 6.4, "percent_of_heat_capacity_that_carries_half_the_heat": 1.8}, "frequency_below_which_heat_is_carried_cm-1": {"50%": 51, "90%": 149}, "percent_of_heat_by_frequency_cm-1": {"0 to 25": 18, "25 to 50": 32, "50 to 75": 24, "75 to 100": 11, "100 to 125": 3, "125 to 150": 2, "150 to 175": 3, "175 to 200": 2, "200 to 225": 1, "over 225": 4}, "percent_of_heat_by_branch": {"1": 18, "2": 30, "3": 20, "4": 7, "5": 7, "6": 4, "7 to 48": 14}, "modes_that_carry_the_most_heat": [{"branch": 2, "at": "q = (1/9, 0, 0)", "equivalent_wavevectors": 2, "frequency_cm-1": 18, "speed_km_per_s": 2.8, "lifetime_ps": 54, "percent_of_heat": 3.2}, {"branch": 3, "at": "q = (0, 0, 1/5)", "equivalent_wavevectors": 2, "frequency_cm-1": 28, "speed_km_per_s": 3.9, "lifetime_ps": 25, "percent_of_heat": 2.3}, {"branch": 3, "at": "q = (1/9, 1/9, 0)", "equivalent_wavevectors": 2, "frequency_cm-1": 28, "speed_km_per_s": 3.1, "lifetime_ps": 31, "percent_of_heat": 2.1}, {"branch": 2, "at": "q = (0, 1/9, 0)", "equivalent_wavevectors": 2, "frequency_cm-1": 17, "speed_km_per_s": 2.4, "lifetime_ps": 38, "percent_of_heat": 1.7}, {"branch": 2, "at": "q = (0, 0, 1/5)", "equivalent_wavevectors": 2, "frequency_cm-1": 18, "speed_km_per_s": 2.9, "lifetime_ps": 29, "percent_of_heat": 1.6}, {"branch": 3, "at": "q = (1/9, 0, 0)", "equivalent_wavevectors": 2, "frequency_cm-1": 32, "speed_km_per_s": 4.0, "lifetime_ps": 13, "percent_of_heat": 1.5}, {"branch": 3, "at": "q = (1/9, 0, 1/5)", "equivalent_wavevectors": 2, "frequency_cm-1": 38, "speed_km_per_s": 3.8, "lifetime_ps": 14, "percent_of_heat": 1.3}, {"branch": 2, "at": "q = (1/9, 0, 1/5)", "equivalent_wavevectors": 2, "frequency_cm-1": 20, "speed_km_per_s": 2.7, "lifetime_ps": 26, "percent_of_heat": 1.2}], "heat_capacity_weighted_anharmonic_linewidth_percent_of_frequency": 3.4, "cubic_forces_at_classical_thermal_displacements_percent_of_harmonic": 18, "four_phonon_percent_of_heat_carrying_phonons_scattering": 9, "tunnelling_percent_of_conductivity": 13}, "structure": {"cell": {"a": 4.939, "b": 4.906, "c": 9.615, "alpha": 75.77, "beta": 75.9, "gamma": 60.15}, "sites": [["Cu", "1a", 0, 0, 0], ["Cu", "1h", 0.5, 0.5, 0.5], ["Pt", "2i", 0.2173, 0.2725, 0.2502], ["F", "2i", 0.053, 0.357, 0.8754], ["F", "2i", 0.1521, 0.7593, 0.6253], ["F", "2i", 0.1944, 0.5432, 0.3732], ["F", "2i", 0.2517, -0.0118, 0.1264], ["F", "2i", 0.4204, 0.7032, 0.8703], ["F", "2i", 0.4905, 0.9057, 0.3727]], "relaxed_in": "r²SCAN", "starting_structure": "a measured one from the Crystallography Open Database"}, "ground_state": {"method": "r²SCAN", "program": "dft", "energy_above_hull_meV_per_atom": 0, "magnetic_order": "ferromagnetic", "kind_of_order_is_decided_in_this_method": false}, "notes_on_the_results": {"notes": ["The direction of the lowest principal value lies 17° from the normal to a and c.", "The conductivity would be 9% higher without four-phonon scattering, and 1% lower in the relaxation-time approximation.", "Our own correction for the longest sound waves, which phono3py's mesh samples poorly, gives 10% of the conductivity.", "Tunnelling isn't calculated again for the mean values without four-phonon scattering, with one isotope of each element and in grains, but is held at 0.42 W/(m K).", "By the fitted force constants, the lowest optical mode at Γ is 45 cm⁻¹, moving the atoms mostly along b, with 65% of its kinetic energy on Pt and 35% on F; and the lowest mode of the waves that double the cell, at q = (0, 0, 1/2), is 22 cm⁻¹, moving the atoms mostly along b, with 56% of its kinetic energy on Pt, 33% on F and 11% on Cu (11% on Cu1). Under 40 cm⁻¹ the fit can be off by tens of cm⁻¹, and can hide a weak instability. But a separate calculation by frozen waves gave 33 cm⁻¹ for the lowest optical mode at Γ. So at least one of the two calculations is off there, and the conductivity may be too.", "A separate calculation of its harmonic spectrum, by frozen waves, found no imaginary mode at its own wavevectors.", "The remaining notes are on the crystal's structure and ground state.", "The magnetic order is undecided, since the lowest states are too close to rank with confidence.", "Without a U, the gap in r²SCAN of a compound with moments on an open d shell can be several times too narrow."]}, "run_times": {"this_property": ["Drawing of randomly displaced supercells: 3 s on 4 vCPUs (AMD EPYC).", "r²SCAN single point, 146 runs (spin-polarised): from 16 s (48 atoms, 2×2×2 k-mesh) to 2.1 min (80 atoms, 18 k-points) on 16 vCPUs (AMD EPYC), summing to 88 min.", "PBEsol+U single point, 4 runs (16 atoms, spin-polarised): from 10 s (32 k-points, light settings) to 20 s (60 k-points) on 4 vCPUs (AMD EPYC), summing to 58 s.", "PBEsol+U single point (16 atoms, 224 k-points, spin-polarised): 27 s on 16 vCPUs (AMD EPYC).", "PBEsol+U search for the lowest filling of the orbitals, 2 runs (16 atoms, 18 k-points, spin-polarised, light settings): 10 to 37 s each on 4 vCPUs (AMD EPYC).", "PBEsol+U relaxation (16 atoms, 60 k-points, spin-polarised, 11 steps): 26 s on 16 vCPUs (AMD EPYC).", "PBEsol+U single point with band energies, 3 runs (16 atoms, 224 k-points, spin-polarised): from 18 s (bands at 30 k-points) to 31 s (bands at 213 k-points) on 16 vCPUs (AMD EPYC), summing to 73 s.", "PBEsol+U DFPT permittivity and Born charges with their ground state (16 atoms, 140 k-points, 320-point k-mesh for the field's response in a reduced basis, spin-polarised): 8.2 min on 16 vCPUs (AMD EPYC).", "phono3py and FourPhonon, phonon Boltzmann transport with three-phonon scattering and randomly sampled four-phonon processes, after a fit of force constants to given forces (16 atoms, 405 three-phonon q-points): 10 min on 16 vCPUs (Intel Xeon).", "Together these used 29 vCPU-hours."]}}